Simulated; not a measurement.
{"formula": "ZnGeO3", "space_group": "R3c", "property": "point defect", "of": {"defect": "interstitial Ge"}, "method": {"name": "r²SCAN supercell at one k-point, searched from several starting structures in PBEsol, corrected for its size, and set against HSE06's band edges", "program": "VASP 6.6.1, with our DFT code for the band edges and the permittivity, and pydefect 0.10.1 for the correction"}, "notes": ["Charges from +4 to 0 were calculated, in a supercell of 80 atoms whose images lie 10.0 Å apart. There, at one mean-value k-point, away from Γ, VASP relaxed 19 defect structures with PBEsol, and then, with r²SCAN, the best at each charge that the defect held. A relaxation stops, often at its first step in the second functional, once it is predicted to gain under 4 meV more in the first or 8 meV in the second, and that gain is counted. One that runs out of steps may have up to 50 meV left. The size correction (after Kumagai and Oba) uses a static permittivity of 14 to 26 by axis.", "The remaining notes are on the crystal's structure and ground state.", "The gap of an oxide of Zn, Cd, In or tetravalent Sn in r²SCAN is often half the real one."], "caution": "Some of these results are doubtful; see the notes after them.", "values": {"host_band_gap_eV": 3.68, "stable_charges": null, "transition_levels": [{"charges": "+4/+3", "above_valence_band_eV": null, "below_conduction_band_eV": null}, {"charges": "+3/+2", "above_valence_band_eV": null, "below_conduction_band_eV": null}, {"charges": "+2/+1", "above_valence_band_eV": 3.25, "below_conduction_band_eV": 0.42}, {"charges": "+1/0", "above_valence_band_eV": 3.45, "below_conduction_band_eV": 0.23}], "formation_energy_with_fermi_level_at_valence_band_top_eV": {"+4": -5.94, "+3": null, "+2": -0.28, "+1": 2.97, "0": 6.42}, "formation_energy_with_fermi_level_in_mid_gap_eV": null, "growth_for_these_energies": {"favours_the_defect": "most", "chemical_potentials_from_elements_at_0_K_eV": {"Ge": 0.0}, "in_equilibrium_with": ["the phases into which the crystal would decompose, in its place", "elemental Ge"]}, "opposite_growth": {"chemical_potentials_from_elements_at_0_K_eV": {"Ge": -3.25}, "in_equilibrium_with": ["the phases into which the crystal would decompose, in its place", "O₂ gas at 1000 K and 1 bar", "solid GeO₂ from the Materials Project"], "adds_to_formation_energy_eV": 3.25}, "unpaired_electrons": {"+4": 0, "+3": 1, "+2": 0, "+1": 1, "0": 0}}, "structure": {"cell": {"a": 5.016, "c": 13.051}, "sites": [["Zn", "6a", 0, 0, 0], ["Ge", "6a", 0, 0, 0.2238], ["O", "18b", 0.0542, 0.345, 0.2967]], "relaxed_in": "r²SCAN", "starting_structure": "a calculated one from the Open Quantum Materials Database"}, "ground_state": {"method": "r²SCAN", "program": "our DFT code", "energy_above_hull_meV_per_atom": 81, "magnetic_order": "none"}, "notes_on_the_results": {"notes": ["Aligned by the mean electrostatic potential, HSE06's valence-band top lies 0.96 eV below r²SCAN's, and its conduction-band bottom 0.30 eV above r²SCAN's, whose gap is 2.42 eV with the supercell's settings. Unless it is said below, a deep level stays put while those edges move, so its depth changes by that edge's shift.", "At a charge of +2, it has 4 O at 1.86 to 2.22 Å and 1 Zn at 2.09 Å, and one Zn atom has moved 1.5 Å away from it. At a charge of +1, with one unpaired electron and 35% of the atoms' spin on one Ge, it has 3 O at 1.89 Å and 1 Ge at 2.25 Å, and one Ge atom has moved 0.9 Å away from it. At a charge of +4, it has 6 O at 1.86 to 1.96 Å, and one Zn atom has moved 0.8 Å away from it. At a charge of 0, it has 3 O at 1.98 Å, 1 Ge at 2.25 Å and 1 Zn at 2.29 Å, and one Zn atom has moved 0.8 Å away from it. At a charge of +3 the defect has the localised electron. 28% of its orbital is on one Ge, with 38% in all on three O and 12% on one Zn nearby. The Ge's 6 bonds to O, of 1.86 to 1.96 Å, lengthen by between 0.01 and 0.26 Å. Three other bonds of 2.16 to 2.19 Å, each between one Ge and one O, shorten by 0.18 Å.", "These energies put the crystal 81 meV per atom above its competing phases of other formulas, so it is taken as level with them, which narrows the chemical potentials' range or fixes them.", "The following capture's numbers are only for information, and aren't settled, since the energy of one of its two charges isn't. At a charge of +3 the defect can capture a hole from the valence-band top, which frees 2.78 eV. The atoms then move, by 2.9 amu^½ Å in mass-weighted distance, and give 1.91 eV to phonons, so the emission peaks at 0.87 eV. Of that relaxation, 0.56 eV is the correction for the cell's size, mostly for the ions' polarisation beyond it. The motion and its forces are only those within the cell. By the forces that set off that motion, the phonons' mean energy is 51 meV, and so the Huang–Rhys factor is 37. That makes the band 0.74 eV wide at half its height in the cold, and 0.85 eV at 300 K. The two states' parabolas cross 0.10 eV up, which is the classical barrier to capture without light. Any error in HSE06's gap passes into these energies.", "No run was made at a negative charge, since the search stops where PBEsol shows no level of the defect's own for more electrons, so such a state isn't ruled out.", "At a charge of +3 the electron is loosely trapped. In our tests such ones came out up to 1.1 eV deeper than in HSE06, so that charge's energy and levels aren't settled. That charge may be the lowest in mid-gap, so the energy there isn't settled.", "These numbers aren't settled, and are only for information. The charges that came out stable are +4, +3, +2, +1 and 0. With the Fermi level at the valence-band top, the formation energy came out at −3.17 eV at a charge of +3. A localised carrier's energy is from an orbital of the distorted cell without it, and moves with its band edge from r²SCAN to HSE06. Counted from the valence-band top, the runs put the level (+4/+3) at 2.78 eV and the level (+3/+2) at 2.88 eV. In mid-gap the formation energy came out at 1.41 eV.", "O₂ is taken as no richer than at 1000 K and 1 bar, and all else is at 0 K. With the Fermi level less than 1.49 eV above the valence-band top its energy is below zero, so it would form until it had pushed the Fermi level back. No growth is in equilibrium with so unstable a crystal. Its own atoms' chemical potentials are on average 0.08 eV higher than those that are used, and one element's may be many times that, which would shift the formation energies, but not the levels.", "The size correction reaches 2.4 eV, so the energy at a charge of +4 is less sure. The charge +1 is stable by only 0.10 eV, which is within this method's error, so it may not be stable at all. Each charge's spin was chosen at a k-point that splits degenerate levels, and in PBEsol unless another came close there, so a higher one may be the true one. Only its likeliest places were calculated, so a lower one may have been missed. Only the nearest neighbours are listed, so longer bonds may be left out. HSE06 often makes so wide a gap too narrow, by a few tenths of an eV or, in the widest, by over 2 eV, so levels may lie further from one edge or both than is given, and one just inside the true gap may be missed. The edges' error also passes into the formation energies of charged states, and of those with a shallow or localised carrier.", "The remaining notes are on the crystal's structure and ground state.", "Another structure of this formula, one from the Materials Project in space group R-3, lies 65 meV per atom below the crystal."], "on_the_method": {"known_error": "This sort of defect wasn't checked systematically, but donors' levels deeper than 0.1 eV were 0.4 eV from measured ones on average, and anion vacancies' 0.6 eV; formation energies were 0.5 eV off for Schottky and Frenkel pairs, nearly all in halides, and a like calculation of neutral oxygen vacancies was 0.8 eV off."}}, "run_times": {"this_property": ["Our DFT code, r²SCAN single point (10 atoms, 98 k-points): 5 s on 4 vCPUs (Intel Xeon 6975P-C).", "Our DFT code, HSE06 single point (10 atoms, 98 k-points): 15 s on 16 vCPUs (AMD EPYC).", "Our DFT code, r²SCAN single point with band energies (10 atoms, 6×6×6 k-mesh, bands at 4 k-points): 7 s on 4 vCPUs (AMD EPYC).", "Our DFT code, r²SCAN DFPT Γ-point phonons, permittivity and Born charges with their ground state (10 atoms, 162 k-points, further k-points of its own for the field's response): 2.2 min on 4 vCPUs (AMD EPYC 7R43).", "pydefect, finite-size charge corrections, 23 runs: 2 to 3 s each on 4 vCPUs, summing to 51 s.", "Its runs, timed or not, include those on the perfect crystal, and any on an element, but not those behind its hull of competing phases."]}}